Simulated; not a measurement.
{"material": "amorphous SiO₂/largely crystalline HfO₂ with an oxide layer of 50% Pr and 50% Zr", "family": "dipole layers between amorphous silica and largely crystalline hafnia", "design": {"dopant": "Zr", "codopant": "Pr", "share": 50}, "added_cations_1e14_per_cm2": {"Pr": 3.63, "Zr": 3.63}, "method": "Learned potentials made this structure. NEP89 quenched the two films, and PET-MAD relaxed them, and then, with every mass set to 25 u, melted the middle of the stack at 5000 K, held it at 3200 K for 4.5 ps, cooled it to 1400 K in 9 ps and then to 100 K, and relaxed it. r²SCAN in our DFT code at 500 eV (PAW, Γ point, dipole correction) then relaxed it for up to 12 steps, towards 0.12 eV/Å. Atoms tagged 0 stayed where the potentials put them, and those tagged 2 moved as one body. The undoped stacks' and crystalline oxides' values were calculated beforehand in our DFT code, with the same PAW files. A threshold shift is the vacuum step of a blank, which is the same stack with a layer of HfO₂, less this stack's. The learned potential is poor for open 4f shells, so it melted La in place of Pr, and only the DFT relaxation tells the two apart. There Pr is trivalent, with its 4f electrons held in the core, so their levels are left out of the gap.", "check_against_measurements": "This method missed its check: for six elements, differences between mean shifts were 0.32 V off, where 0.25 was allowed and predicting no change gives 0.44. That supports a large change's direction, and not its size. The other quantities are unchecked. No measured shift was compared for Pr. No measured shift was compared for Zr.", "limits": "There is no silicon channel, gate metal or fixed charge, and the layer was put at the interface by hand. The potentials have no explicit long-range electrostatics. PET-MAD's energies favour large dipoles more than r²SCAN's do, so it probably exaggerates differences between layers. The slab's free faces can set its gap. The melt's height is fixed by an assumed volume for each oxide, which the added thickness mostly repeats.", "note": "This is one small glass. Its step scatters from glass to glass by 0.6 to 1.2 V, depending on the layer, so only the mean of many is a prediction. A state's shares are as our DFT code divides it among the atoms, and another division would give other shares.", "caution": "Some of these results are doubtful; see the notes after them.", "zero_of_the_shifts": "The blank only adds HfO₂ to HfO₂, which should shift nothing, yet its vacuum step lies 0.26 ± 0.05 V from that of the stack with no layer, for an unknown cause. So the zero of these shifts is unsure by about that much, and those from the blank were mostly more negative than the measured ones.", "threshold_shift_of_all_cells_V": {"mean": -0.477, "standard_error": 0.066, "cells": 127, "mean_from_the_stack_with_no_layer": -0.214}, "r2SCAN": {"vacuum_step_hafnia_less_silica_eV": -1.263, "slab_gap_eV": 3.747, "highest_filled_state_shares": {"O": 0.94, "Si": 0.02, "Hf": 0.01, "Pr": 0.01, "Zr": 0.02}, "lowest_empty_state_shares": {"O": 0.41, "Si": 0.0, "Hf": 0.57, "Pr": 0.0, "Zr": 0.01}, "threshold_shift_V": 0.237, "largest_force_left_eV_per_angstrom": 0.34, "dopants": {"Pr": {"effective_coordination_number": 5.35, "oxygen_bond_angstrom": 2.422, "share_of_its_oxygens_on_Si": 0.39, "share_of_its_oxygens_on_Hf": 0.44}, "Zr": {"effective_coordination_number": 4.45, "oxygen_bond_angstrom": 2.02, "share_of_its_oxygens_on_Si": 0.22, "share_of_its_oxygens_on_Hf": 0.56}}, "Si_O_Si_bridges": 44, "oxygens_on_one_Si": 8, "O_O_bonds": 0}, "structure_from_the_learned_potentials": {"cell_angstrom": [10.5, 10.5, 29.0], "elements": "O Si O Si O O O O O O Si O Si O O O O Si O Si O O O Si O O Si O O O O Si Si Si O O Si O Si O O O O O O O Si Si Si O Si O Si Si O Si O O O O Si O Si Si O O O O O O Si O O Hf O O O O O O O Hf O O Hf O O Hf Hf Hf Hf O O O O O Hf O O O O O Hf O Hf Hf Hf O Hf O Hf Hf O O O Hf O Hf Hf O O O O Hf O O O O O O Hf O O Hf O O Hf O O Hf Hf O O O O Pr O O O O O O Zr Zr O Zr O Pr O O O Zr O O Pr Pr", "tags": "1000110001011011010110111001100111110001110011100010011110000100000001001121121222111222111222112121122121211221121121122122122221122211211222111111111111111111111111", "positions_angstrom": [[1.013, 2.986, 10.272], [8.499, 0.38, 6.293], [6.005, 5.307, 7.885], [9.253, 5.872, 6.828], [5.487, 4.202, 12.064], [6.932, 3.809, 9.862], [2.183, 1.842, 8.073], [8.112, 10.235, 7.736], [0.698, 2.908, 6.153], [5.921, 9.259, 9.393], [9.8, 2.844, 7.0], [9.254, 6.267, 10.625], [0.974, 1.797, 9.171], [5.594, 0.103, 7.266], [3.134, 3.218, 11.743], [7.076, 2.202, 11.947], [1.512, 9.627, 7.742], [6.594, 8.568, 10.834], [10.091, 1.973, 8.337], [9.222, 7.49, 9.582], [4.394, 4.238, 9.677], [7.318, 10.379, 5.281], [6.989, 1.036, 9.592], [4.105, 4.449, 11.282], [8.972, 0.56, 11.456], [7.854, 5.862, 5.995], [1.434, 7.113, 5.978], [1.177, 9.491, 12.0], [2.556, 8.646, 9.755], [1.994, 0.681, 5.713], [9.397, 4.352, 7.366], [1.163, 9.334, 10.38], [1.502, 3.079, 11.824], [0.293, 5.3, 13.71], [7.523, 7.565, 12.278], [3.714, 8.499, 13.019], [5.011, 2.874, 6.078], [5.503, 6.865, 5.778], [4.252, 7.87, 5.785], [7.992, 8.408, 9.989], [5.329, 7.603, 11.221], [1.123, 0.411, 9.967], [9.069, 6.907, 8.091], [4.816, 9.271, 5.07], [0.011, 8.433, 9.753], [3.556, 5.882, 11.827], [6.927, 3.759, 11.502], [2.5, 8.381, 8.134], [2.096, 2.129, 6.469], [8.59, 2.023, 6.27], [4.442, 7.124, 12.52], [5.71, 4.23, 5.497], [5.738, 3.947, 8.761], [8.532, 6.324, 12.087], [7.956, 4.78, 12.208], [7.413, 0.82, 11.147], [9.78, 6.457, 13.145], [1.685, 7.072, 7.598], [0.053, 6.23, 5.86], [9.991, 10.393, 5.987], [1.025, 9.971, 6.212], [8.06, 9.21, 16.482], [6.66, 10.376, 8.448], [6.28, 5.552, 6.284], [3.852, 8.416, 7.252], [5.303, 1.534, 5.196], [3.381, 3.003, 6.044], [5.571, 2.79, 7.622], [1.128, 8.597, 5.384], [0.955, 4.422, 12.522], [5.718, 0.02, 5.643], [2.946, 6.941, 5.293], [8.218, 2.554, 20.169], [8.404, 9.15, 18.424], [6.447, 9.127, 22.111], [6.727, 5.587, 18.218], [4.535, 7.675, 19.841], [6.444, 3.88, 22.112], [10.034, 10.447, 18.367], [8.197, 3.554, 23.923], [8.197, 8.806, 23.924], [4.695, 4.994, 22.406], [9.943, 5.15, 18.312], [6.406, 2.8, 18.365], [9.921, 1.356, 19.781], [9.945, 9.128, 22.107], [1.203, 1.112, 23.87], [8.195, 10.243, 22.397], [1.06, 3.885, 18.377], [3.058, 1.204, 19.799], [8.151, 3.961, 18.671], [9.949, 1.154, 21.916], [4.697, 1.112, 23.87], [2.943, 3.881, 22.113], [3.044, 10.154, 18.469], [2.78, 7.601, 17.869], [4.697, 10.242, 22.398], [4.855, 0.07, 20.213], [1.194, 3.552, 23.931], [1.249, 2.42, 19.716], [8.344, 7.735, 19.973], [6.446, 6.404, 21.921], [2.945, 7.658, 23.502], [7.976, 3.982, 16.508], [2.945, 2.405, 23.498], [4.6, 3.808, 18.451], [9.946, 2.408, 23.498], [3.219, 0.867, 14.481], [1.206, 9.197, 18.498], [1.191, 8.805, 23.925], [1.196, 4.993, 22.405], [10.014, 6.569, 19.786], [6.464, 8.545, 18.635], [2.948, 1.158, 21.91], [8.027, 0.057, 20.019], [2.896, 6.466, 19.724], [4.692, 3.552, 23.926], [6.458, 6.82, 19.849], [4.581, 8.71, 17.974], [9.949, 3.877, 22.111], [8.189, 1.115, 23.868], [1.187, 5.185, 20.25], [1.202, 6.365, 23.874], [1.194, 10.244, 22.397], [8.184, 5.26, 20.29], [2.95, 6.408, 21.918], [2.944, 9.132, 22.116], [9.945, 6.404, 21.921], [8.198, 6.364, 23.876], [7.779, 6.806, 15.29], [6.38, 1.472, 19.935], [6.444, 1.155, 21.912], [4.697, 8.802, 23.924], [6.447, 7.656, 23.502], [1.12, 3.274, 16.483], [10.054, 7.894, 18.03], [9.946, 7.66, 23.5], [4.722, 5.195, 20.089], [1.24, 7.72, 19.963], [6.444, 2.407, 23.496], [8.198, 4.994, 22.403], [4.696, 6.361, 23.88], [1.214, 10.47, 20.259], [3.353, 2.199, 17.896], [1.281, 6.156, 14.672], [3.302, 0.14, 12.467], [2.817, 4.98, 18.206], [4.58, 2.568, 20.12], [1.235, 1.69, 12.587], [9.664, 1.425, 14.624], [6.554, 10.025, 11.766], [9.855, 4.355, 14.586], [10.133, 0.298, 13.02], [9.74, 2.908, 15.866], [5.233, 7.333, 16.544], [6.641, 5.473, 16.186], [9.672, 2.623, 18.097], [6.532, 8.633, 14.781], [9.34, 9.267, 13.914], [1.491, 9.768, 16.469], [4.858, 4.486, 16.436], [3.016, 0.6, 16.385], [4.731, 10.061, 16.457], [5.082, 6.592, 13.946], [3.314, 6.152, 15.817], [9.952, 7.905, 15.474]]}, "structure_after_r2SCAN": {"cell_angstrom": [10.5, 10.5, 29.0], "elements": "O Si O Si O O O O O O Si O Si O O O O Si O Si O O O Si O O Si O O O O Si Si Si O O Si O Si O O O O O O O Si Si Si O Si O Si Si O Si O O O O Si O Si Si O O O O O O Si O O Hf O O O O O O O Hf O O Hf O O Hf Hf Hf Hf O O O O O Hf O O O O O Hf O Hf Hf Hf O Hf O Hf Hf O O O Hf O Hf Hf O O O O Hf O O O O O O Hf O O Hf O O Hf O O Hf Hf O O O O Pr O O O O O O Zr Zr O Zr O Pr O O O Zr O O Pr Pr", "tags": "1000110001011011010110111001100111110001110011100010011110000100000001001121121222111222111222112121122121211221121121122122122221122211211222111111111111111111111111", "positions_angstrom": [[1.14, 2.855, 10.278], [8.499, 0.38, 6.293], [6.005, 5.307, 7.885], [9.253, 5.872, 6.828], [5.642, 4.258, 12.011], [6.954, 3.699, 9.82], [2.183, 1.842, 8.073], [8.112, 10.235, 7.736], [0.698, 2.908, 6.153], [5.923, 9.13, 9.217], [9.8, 2.844, 7.0], [9.374, 6.101, 10.646], [0.972, 1.717, 9.156], [5.594, 0.103, 7.266], [3.405, 2.958, 11.666], [6.876, 2.039, 11.949], [1.512, 9.627, 7.742], [6.45, 8.516, 10.644], [10.091, 1.973, 8.337], [9.214, 7.347, 9.652], [4.406, 4.2, 9.647], [7.318, 10.379, 5.281], [6.937, 0.936, 9.641], [4.212, 4.332, 11.26], [8.881, 0.442, 11.56], [7.854, 5.862, 5.995], [1.434, 7.113, 5.978], [1.265, 9.332, 11.954], [2.568, 8.604, 9.74], [1.994, 0.681, 5.713], [9.397, 4.352, 7.366], [1.157, 9.244, 10.35], [1.76, 2.821, 11.775], [0.677, 4.883, 13.712], [7.716, 6.899, 12.679], [3.682, 8.35, 12.747], [5.011, 2.874, 6.078], [5.503, 6.865, 5.778], [4.252, 7.87, 5.785], [7.95, 8.174, 10.2], [5.506, 7.382, 11.231], [1.022, 0.31, 9.931], [9.069, 6.907, 8.091], [4.816, 9.271, 5.07], [-0.038, 8.359, 9.782], [3.586, 5.742, 11.729], [7.006, 3.597, 11.46], [2.5, 8.381, 8.134], [2.096, 2.129, 6.469], [8.59, 2.023, 6.27], [4.437, 6.978, 12.456], [5.71, 4.23, 5.497], [5.738, 3.947, 8.761], [8.814, 5.89, 12.181], [8.278, 4.315, 12.124], [7.346, 0.684, 11.201], [10.148, 6.018, 13.149], [1.685, 7.072, 7.598], [0.053, 6.23, 5.86], [9.991, 10.393, 5.987], [1.025, 9.971, 6.212], [8.721, 8.52, 16.415], [6.66, 10.376, 8.448], [6.28, 5.552, 6.284], [3.852, 8.416, 7.252], [5.303, 1.534, 5.196], [3.381, 3.003, 6.044], [5.571, 2.79, 7.622], [1.128, 8.597, 5.384], [1.373, 4.213, 12.433], [5.718, 0.02, 5.643], [2.946, 6.941, 5.293], [8.965, 1.546, 19.988], [9.111, 8.21, 18.298], [7.195, 8.122, 21.929], [7.346, 4.543, 18.173], [5.242, 6.723, 19.665], [7.192, 2.875, 21.931], [10.774, 9.498, 18.214], [8.945, 2.549, 23.742], [8.944, 7.8, 23.742], [5.442, 3.989, 22.224], [10.665, 4.212, 18.169], [7.149, 1.808, 18.188], [10.693, 0.396, 19.607], [10.693, 8.123, 21.926], [1.951, 0.107, 23.689], [8.943, 9.238, 22.216], [1.82, 2.983, 18.288], [3.794, 0.244, 19.617], [8.886, 2.982, 18.542], [10.696, 0.148, 21.735], [5.445, 0.107, 23.688], [3.691, 2.876, 21.931], [3.757, 9.207, 18.276], [3.466, 6.671, 17.697], [5.445, 9.237, 22.217], [5.604, -0.928, 19.999], [1.942, 2.547, 23.749], [2.019, 1.439, 19.574], [9.05, 6.75, 19.826], [7.194, 5.399, 21.74], [3.693, 6.653, 23.321], [8.695, 3.145, 16.447], [3.693, 1.4, 23.316], [5.368, 2.88, 18.258], [10.694, 1.402, 23.317], [3.772, 0.486, 14.48], [1.926, 8.223, 18.332], [1.939, 7.8, 23.743], [1.944, 3.987, 22.224], [10.716, 5.622, 19.609], [7.183, 7.543, 18.443], [3.696, 0.153, 21.729], [8.774, -0.937, 19.887], [3.632, 5.51, 19.581], [5.439, 2.547, 23.745], [7.156, 5.864, 19.708], [5.292, 7.755, 17.802], [10.697, 2.872, 21.93], [8.936, 0.11, 23.686], [1.922, 4.21, 20.078], [1.95, 5.359, 23.693], [1.942, 9.239, 22.216], [8.942, 4.271, 20.135], [3.698, 5.403, 21.737], [3.692, 8.127, 21.934], [10.693, 5.399, 21.739], [8.945, 5.359, 23.695], [8.444, 6.039, 15.36], [7.113, 0.484, 19.75], [7.192, 0.149, 21.73], [5.445, 7.796, 23.742], [7.194, 6.651, 23.321], [1.872, 2.84, 16.298], [10.747, 6.978, 17.835], [10.694, 6.655, 23.318], [5.448, 4.226, 19.974], [1.954, 6.746, 19.793], [7.192, 1.402, 23.314], [8.946, 3.989, 22.222], [5.444, 5.356, 23.699], [1.963, 9.476, 20.086], [4.037, 1.27, 17.712], [1.663, 5.679, 14.72], [3.477, 0.008, 12.392], [3.601, 4.051, 18.1], [5.324, 1.587, 19.922], [1.476, 1.437, 12.526], [10.318, 0.756, 14.717], [6.431, 9.863, 11.67], [10.334, 3.72, 14.395], [10.252, -0.068, 12.936], [10.496, 2.348, 15.771], [5.883, 6.326, 16.443], [7.339, 4.655, 16.152], [10.509, 1.728, 17.951], [7.123, 7.819, 14.674], [9.488, 8.861, 13.725], [2.135, 8.873, 16.271], [5.564, 3.591, 16.258], [3.724, -0.315, 16.23], [5.387, 9.072, 16.208], [5.018, 6.437, 13.875], [3.853, 5.235, 15.73], [10.595, 7.591, 15.286]]}, "notes_on_the_results": {"known_limit": "Where our DFT code holds a lanthanide's 4f shell in the core, it uses pslibrary's PAW files with an added f projector. That projector was set by agreement with VASP, so a repeat in VASP isn't wholly independent. "}, "run_times": ["melt and quench of 2 cells with the learned potential PET-MAD, 64 runs (166 atoms): 2,256 to 5,454 s each on 4 vCPUs (AMD EPYC, Intel Xeon).", "r²SCAN relaxation in our DFT code, 128 runs (166 atoms): 138 to 1,035 s each on 16 vCPUs (AMD EPYC, Intel Xeon).", "HSE06 single point in our DFT code, 4 runs (166 atoms): 427 to 1,024 s each on 16 vCPUs (AMD EPYC, Intel Xeon)."]}